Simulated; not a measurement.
{"step": "CHNH2* → NH2* + CH*", "face": "θ-CuAl₂(001)", "about": "Part of a network of reactions for the thermal atomic layer deposition of CuAl2 on itself. The slab was cut from the crystal at rev-vdW-DF2's lattice (a = 6.044, c = 4.870 Å), and is 7.1 Å thick, with its lowest 55% of atoms held and Al outermost. In rev-vdW-DF2 it had the lowest surface energy of 29 endings of 9 low-index faces that aren't polar, each in its smallest cell, at chemical potentials midway between those of the film's equilibria with its two neighbouring solids. In rev-vdW-DF2's tests of this slab with Cl, CO and an adatom, a finer k-mesh than the energies' moved an energy of adsorption by up to 0.07 eV (5.8%), a wider cell (where the site was the same) by 0.02 eV (1.8%), and more held layers by 0.10 eV (8.0%), where the percentages are of those energies' mean size. The film is taken to be this form of the crystal, though it may grow in another, or be amorphous.", "method": "Plane-wave PAW DFT in our DFT code. rev-vdW-DF2 made the structures and vibrations, from starts that learned potentials proposed, and r²SCAN+rVV10, optB88-vdW and RPBE are single points on those structures. optB88-vdW is close kin to rev-vdW-DF2, so their agreement shows little, and RPBE has no dispersion, so it binds large fragments too weakly. A star marks what is adsorbed. Each fragment is alone in its cell on a clean face, where a film that grows is crowded and rough. Energies are electronic, with no zero-point energy unless they say so. The slab is Al64Cu24, with its lowest 48 atoms held, in a cell of 1.46 nm² by 22.5 Å, with a dipole correction. Its k-mesh is 3×3 for structures and 3×3 for energies, which are extrapolated from a Gaussian smearing of 0.2 eV. Each energy had a search for lower electronic states. rev-vdW-DF2's also tested for a magnet, and the other methods have spin only where it found one. Wavenumbers are with the slab held still, so by the reduced mass the stretch of a bond to one of its atoms is too low, by up to about half where that atom is much the lighter. Reactants and products are each at their lowest found, and apart, from runs that aren't among those timed here. Atoms count as bonded within 1.22 times the sum of their covalent radii plus 0.1 Å, and hollows of different stacking aren't told apart.", "search": "The learned potential PET-MAD began 18 scans and 40 guesses with the bonds half made, and refined the lowest, which it also tried at 24 other places. Another learned potential climbed from 32 copies of the lowest tops. DFT tried 2 of the lowest paths, and a lower one may exist. Moves between sites and conformers are taken to be faster than the step. One calculator jumped between all these structures, which is the likely cause of any warning on its trajectory's energy.", "known_errors": ["Against 15 barriers of small molecules on Ru, Rh, Ir and NiAl, derived from measurements (three are those of functionals that match molecular beams, one of them RPBE), the mean absolute error was 0.41 eV (46% of the mean size) in rev-vdW-DF2, 0.50 (55%) in r²SCAN+rVV10, 0.35 (39%) in optB88-vdW and 0.16 (18%) in RPBE. On average rev-vdW-DF2 put the 7 from the gas 0.56 eV (77%) too low, the 5 splittings on the surface 0.29 eV (31%) too low and the 3 recombinations 0.28 eV (22%) too high. In rev-vdW-DF2, 29 differences between them of over 0.2 eV (0.87 on average) were 58% off, and 86% had the right sign. So rev-vdW-DF2 missed our pass mark (0.2 eV and 25%, with differences under 50% off and 85% right in sign). RPBE met it. Trends between faces are barely tested. No measured case had a halogen, a precursor or a large ligand, or was on Mo or a silicide.", "A random 162 steps were searched again on PET-MAD alone, about three times as hard and from another seed. In rev-vdW-DF2 its top was over 0.1 eV lower (about 14% of a typical barrier) in 24, and that much higher in 11. Only 10 of the lower ones were converged saddles that lead to the products, and those were at most 0.5 eV lower.", "As a test of the program alone, VASP made r²SCAN+rVV10 single points on the same structures for 1099 steps of smaller fragments without spin. Its barriers differed from our DFT code's by a mean 0.004 eV (0.6% of their mean size), and by at most 0.03."], "outcome": "The top is a saddle that was converged on DFT's forces, with a negative curvature along its mode. DFT relaxations from its two sides gave the structures before and after it. Those could stop at 0.05 eV/Å, so either may be a shelf and no true minimum.", "top_above_the_reactants_eV": {"rev-vdW-DF2": 1.05, "r²SCAN+rVV10": 1.21, "optB88-vdW": 0.96, "RPBE": 1.02, "range": "0.25 eV, 24% of their mean size (0.25 eV without RPBE)"}, "reaction_energy_eV": {"rev-vdW-DF2": -0.83, "r²SCAN+rVV10": -0.98, "optB88-vdW": -0.92, "RPBE": -0.86, "range": "0.15 eV, 17% of their mean size (0.15 eV without RPBE)", "signs": "agree"}, "rates": {"about": "By transition-state theory, at kT/h over the highest in free energy of the top and the two sides, with no tunnelling, diffusion or count of equivalent paths. Where two fragments meet, a constant is per site, and is to be multiplied by both coverages. The adsorbate's atoms vibrate harmonically on a rigid slab, with imaginary modes and those under 50 cm⁻¹ raised to that, which understates the entropy of what is loosely bound.", "°C": [200, 300, 400], "forward": {"rev-vdW-DF2_zero_point_change_to_the_top_eV": -0.13, "rev-vdW-DF2_prefactor_over_the_top_at_300_°C_per_s": "2.7e+13", "log10_rate_constant_per_s": {"rev-vdW-DF2": [3.6, 5.4, 6.7], "r²SCAN+rVV10": [1.8, 4.0, 5.5], "optB88-vdW": [4.5, 6.1, 7.3], "RPBE": [3.8, 5.6, 6.8], "range": [2.7, 2.1, 1.8], "range_without_RPBE": [2.7, 2.1, 1.8]}}, "backward": {"rev-vdW-DF2_zero_point_change_to_the_top_eV": -0.04, "rev-vdW-DF2_prefactor_over_the_top_at_300_°C_per_s": "1.9e+13", "log10_rate_constant_per_s": {"rev-vdW-DF2": [-6.4, -2.9, -0.4], "r²SCAN+rVV10": [-9.7, -5.6, -2.8], "optB88-vdW": [-6.4, -2.9, -0.4], "RPBE": [-6.5, -3.0, -0.5], "range": [3.3, 2.7, 2.4], "range_without_RPBE": [3.3, 2.7, 2.4]}}}, "in_rev-vdW-DF2": {"apart": {"CHNH2*": "C to 2 Al; N to 1 Al", "CH*": "C to 3 Al", "NH2*": "N to 2 Al"}, "along_the_path": {"before": {"eV_against_the_top_on_the_structures_mesh": -1.04, "parting_C1–N3_Å": 1.51, "bonded": "C to 2 Al; N to 1 Al"}, "top": {"eV_against_the_top_on_the_structures_mesh": 0.0, "parting_C1–N3_Å": 2.19, "bonded": "C to 2 Al; N to 1 Al"}, "after": {"eV_against_the_top_on_the_structures_mesh": -1.11, "parting_C1–N3_Å": 3.38, "bonded": "C to 3 Al; N to 1 Al"}}, "at_the_top": {"bonds_to_the_slab_Å": {"C1–Al(s)": [1.97, 1.97], "N3–Al(s)": [1.9]}, "own_bonds_Å": {"C1–H2": 1.1, "N3–H4": 1.02, "N3–H5": 1.02}, "bader_charge_e": -1.98, "bader_charges_e": {"C1": -1.45, "H2": 0.04, "N3": -1.28, "H4": 0.35, "H5": 0.35}, "work_function_eV": {"clean": 4.06, "with_it": 3.79}, "largest_move_of_a_slab_atom_Å": 0.33, "wavenumbers_cm-1": "449i 138 174 453 459 507 540 642 668 700 758 1499 3036 3364 3462", "structure_Å": "C1 0.00 0.00 1.31; H2 0.26 0.27 2.34; N3 -1.49 -1.48 1.94; H4 -2.10 -0.92 2.54; H5 -0.93 -2.10 2.54; Al(s) 1.00 -1.18 0.10; Al(s) -1.17 0.99 0.08; Al(s) -2.14 -2.12 0.28"}}, "run_times": ["a search for a fragment's poses with the learned potential PET-MAD (93 atoms): 190 s on 16 vCPUs (AMD EPYC).", "a search for a step's saddles with the learned potential PET-MAD (93 atoms): 818 s on 16 vCPUs (AMD EPYC).", "rev-vdW-DF2 search for a saddle and its ends in our DFT code, with the learned potential PET-MAD choosing the steps (93 atoms): 845 s on 16 vCPUs (AMD EPYC).", "rev-vdW-DF2 relaxation of a slab in our DFT code (88 atoms): 45 s on 16 vCPUs (AMD EPYC).", "rev-vdW-DF2 single point on a slab in our DFT code, with a search for lower electronic states, 3 runs (88 to 93 atoms): 23 to 384 s each on 16 vCPUs (AMD EPYC).", "r²SCAN+rVV10 single point on a slab in our DFT code, with a search for lower electronic states, 2 runs (88 to 93 atoms): 96 to 157 s each on 16 vCPUs (AMD EPYC).", "optB88-vdW single point on a slab in our DFT code, with a search for lower electronic states, 2 runs (88 to 93 atoms): 29 to 58 s each on 16 vCPUs (AMD EPYC).", "RPBE single point on a slab in our DFT code, with a search for lower electronic states, 2 runs (88 to 93 atoms): 28 to 47 s each on 16 vCPUs (AMD EPYC).", "searches for saddles and their ends with a learned potential, and not DFT (93 atoms): 14 s on one shared H100.", "rev-vdW-DF2 force constants of an adsorbate by finite differences in our DFT code (93 atoms): 912 s on 16 vCPUs (AMD EPYC)."]}